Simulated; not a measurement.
{"formula": "CuZrF6·4H2O", "space_group": "P2_1/c", "property": "lattice thermal conductivity", "of": {"temperature_K": 300}, "method": {"name": "the phonons' Boltzmann equation with three-phonon, four-phonon and isotope scattering but none by spins, and wave-like tunnelling between branches, on forces from r²SCAN+rVV10", "program": "The DFT code, phono3py 4.13 and FourPhonon 1.3, with our own scripts for the force constants", "known_error": "In our tests near 300 K, some in PBEsol, crystals that were too anharmonic for this method or had imaginary modes came out at 0.3 to 4 times the measured value."}, "notes": ["The crystal is taken as perfectly ordered, and any mixing of its elements on one kind of site, as in a solid solution, would usually lower the conductivity, and greatly if their masses differ widely.", "The forces are those of the ferromagnetic state that was calculated, at 0 K. Heat that the spins carry is left out, and so is their scattering of phonons. That scattering would lower the lattice's part, above all where the spins are disordered. In our test at 300 K, MnF₂, MnO and MnTe, and NiO and Fe₂O₃ with a U, came out at 0.7 to 1.4 times their measured conductivities, but Cr₂O₃ at 3.4 times.", "An element's sites are numbered in the order in which the structure lists them.", "Wavevectors q are in the reciprocal axes of the conventional cell.", "The remaining notes are on the crystal's structure and ground state.", "Without a U, the gap in r²SCAN+rVV10 of a compound with moments on an open d shell can be several times too narrow.", "r²SCAN+rVV10 can choose the wrong magnetic order, or give one to a crystal that really has none."], "caution": "Some of these results are doubtful; see the notes after them.", "structure": {"cell": {"a": 5.457, "b": 9.867, "c": 7.473, "beta": 104.26}, "sites": [["Cu", "2a", 0, 0, 0], ["Zr", "2d", 0.5, 0, 0.5], ["O", "4e", 0.1179, 0.1596, 0.8887], ["O", "4e", 0.2491, 0.6214, 0.4302], ["H", "4e", 0.2139, 0.22, 0.9843], ["H", "4e", 0.2214, 0.1485, 0.7995], ["H", "4e", 0.2252, 0.6322, 0.2968], ["H", "4e", 0.238, 0.7125, 0.4796], ["F", "4e", 0.2574, 0.0617, 0.2704], ["F", "4e", 0.2375, 0.6245, 0.0626], ["F", "4e", 0.3825, 0.1553, 0.6363]], "relaxed_in": "r²SCAN+rVV10", "starting_structure": "a calculated one from the Materials Project"}, "values": {"conductivity_W_per_m_K": null}, "ground_state": {"method": "r²SCAN+rVV10", "program": "dft", "energy_above_hull_meV_per_atom": 8, "magnetic_order": "ferromagnetic", "kind_of_order_is_decided_in_this_method": false}, "notes_on_the_results": {"notes": ["The conductivity isn't settled, since the calculation gives its phonons a mean width of 25.1% of their frequencies, counting none as over 100%, which is too wide for the method, whose limit is 8%. That width may be the method's error, since the crystal has stiff bonds, with phonons up to 3582 cm⁻¹, and where such bonds swing, as in a molecular ion, this method can overstate four-phonon scattering. Without four-phonon scattering, whose calculated rates are unsure once they are so high, the mean width would be 5.9%. The fitted force constants give no imaginary phonon.", "Much of the heat would pass by tunnelling between modes, which this method overestimates in a crystal of weakly bound layers, chains or molecules. The solution itself came to 1.48 W/(m K), as a mean over directions. That and the figures below may be far off, and count as no values. In our tests, crystals that were too anharmonic mostly came out at 0.4 to 0.9 times their measured conductivities, but CuI at 4 times. The force constants were fitted to the forces in 70 randomly displaced supercells, with Born charges found by perturbation theory with PBEsol+U, on the crystal as relaxed in that, with a U of 7 eV on Cu.", "By direction, the solution came to 1.15 W/(m K) along a, 1.46 along b and 1.96 along c, and its principal values are 0.98, 1.46 and 1.99. The lowest lies 10° from the normal to b and c. The lowest isn't settled, since much of it is tunnelling between modes, which this method overestimates across weakly bound layers or chains. The middle principal value, 1.46, may be too high, since 78% of it is tunnelling between modes, which this method overestimates across weakly bound chains or molecules.", "The heat capacity is 2.58 MJ/(m³ K). In displacements as large as classical thermal motion's, the cubic forces are 22% of the harmonic ones. The strongest bonds set that figure, which says little of a loosely held atom. Over all the modes, most of which carry little heat, the phonons' widths are on average 25.1% of their frequencies, and would be 5.9% without four-phonon scattering. Four-phonon collisions make 40% of the scattering of those that carry the heat.", "Half of the heat is carried by phonons below 35 cm⁻¹, and nine tenths below 138, in a spectrum that reaches 3582 and whose widest gap runs from 1670 to 3445. Half is carried by free paths of over 5.5 nm, in modes that hold 0.50% of the heat capacity. Half is carried by phonons that are faster than 1.9 km/s, and half by those that live longer than 2.7 ps. These medians follow whichever modes still carry the heat, so more scattering can raise them.", "By frequency, in steps of 20 cm⁻¹ from zero, the shares of the heat are 5, 51, 14, 11, 3, 3, 3, 2, 2 and 1%, with 5% above 200. By branch, counted from the lowest at each wavevector, the first 6 carry 26, 20, 21, 2, 2 and 4%, and the other 114 together 25%.", "These are the 8 modes with the largest shares of the heat on this mesh of 105 wavevectors, each with its number of equivalent wavevectors, its frequency, speed and lifetime, and their joint share: branch 3 at q = (1/7, 0, 0), ×2, 27 cm⁻¹, 4.4 km/s, 8.6 ps, 12.8%; branch 2 at q = (1/7, 0, 0), ×2, 23 cm⁻¹, 2.7 km/s, 7.3 ps, 4.3%; branch 2 at q = (1/7, 1/3, 0), ×4, 34 cm⁻¹, 2.5 km/s, 4.0 ps, 4.1%; branch 1 at q = (0, 0, 1/5), ×2, 17 cm⁻¹, 1.8 km/s, 14 ps, 3.5%; branch 3 at q = (0, 0, 1/5), ×2, 38 cm⁻¹, 3.9 km/s, 2.7 ps, 3.4%; branch 2 at q = (0, 1/3, 0), ×2, 27 cm⁻¹, 2.2 km/s, 5.6 ps, 3.2%; branch 1 at q = (0, 1/3, 0), ×2, 22 cm⁻¹, 1.8 km/s, 8.1 ps, 3.1%; branch 1 at q = (1/7, 0, 1/5), ×2, 25 cm⁻¹, 2.2 km/s, 8.5 ps, 2.7%. The modes nearest Γ also stand for the longer waves that the mesh misses, so their shares, and those of the lowest frequencies, depend on the mesh. The four-phonon rates are sampled at random, so the lifetime and share of a mode that is scattered mostly that way can be far off.", "It would be 28% higher without four-phonon scattering, the same with one isotope of each element, and the same by relaxation times, which treat every collision as resisting the flow. Tunnelling between modes gives 72% of it, or 1.1 W/(m K), which is left out of the shares of the heat above. Our own correction for the longest sound waves, which phono3py's mesh samples poorly, gives 5% of the conductivity. In grains of 100 nm, whose walls scatter every phonon, it is 1.43 W/(m K), or 97% as much. That includes 1.1 W/(m K) of tunnelling, which was calculated again with the walls' scattering added to the modes' widths. Of the heat in those grains, tunnelling aside, half is carried below 38 cm⁻¹ and nine tenths below 148, and the lowest three branches carry 63%. Tunnelling isn't calculated again for the mean values without four-phonon scattering and with one isotope of each element, but is held at 1.1 W/(m K).", "By the fitted force constants, the lowest optical mode at Γ is 45 cm⁻¹, with 78% of its kinetic energy on F (39% on F1 and 31% on F2) and 19% on O (14% on O2); and the lowest mode of the waves that double the cell, at q = (0, 1/2, 0), is 32 cm⁻¹, with 34% of its kinetic energy on F (12% on F1 and 11% on F2), 27% on Zr, 19% on Cu and 18% on O. Under 40 cm⁻¹ the fit can be off by tens of cm⁻¹, and can hide a weak instability. A mode can be low because its atoms are heavy, so these shares needn't show which atom is held most loosely.", "At 300 K its phonons are strongly damped. Heat then also shifts their frequencies, which is left out, and can change the value by a third or more. The widths and the four-phonon share may be too high, and the conductivity too low, since the crystal has stiff bonds, with phonons up to 3582 cm⁻¹, and where such bonds swing, as in a molecular ion, this method can overstate four-phonon scattering. Hydrogen's zero-point motion is large, and its effect on the force constants is left out. In our test, r²SCAN gave LiH 1.5 times its measured conductivity, and NaH 3 times a pressed pellet's.", "A separate calculation of its harmonic spectrum, by frozen waves, found no imaginary mode at its own wavevectors.", "The remaining notes are on the crystal's structure and ground state.", "The magnetic order is undecided, since the lowest states are too close to rank with confidence.", "The gap depends on the order: in r²SCAN+rVV10 and on the same k-points, another state, with opposed spins and no net moment, has a gap that is 0.08 eV wider."]}, "run_times": {"this_property": ["Drawing of randomly displaced supercells: 5 s on 4 vCPUs (AMD EPYC).", "r²SCAN+rVV10 single point, 74 runs (spin-polarised): from 14 s (160 atoms, 3 k-points) to 3.5 min (200 atoms, 6 k-points) on 16 vCPUs, summing to 66 min.", "PBEsol+U single point, 2 runs (40 atoms, 24 k-points, spin-polarised): 12 to 20 s each on 4 vCPUs (AMD EPYC).", "PBEsol+U search for the lowest filling of the orbitals (40 atoms, 6 k-points, spin-polarised, light settings): 53 s on 4 vCPUs (AMD EPYC).", "PBEsol+U relaxation, 3 runs (40 atoms, spin-polarised): from 18 s (90 k-points, 2 steps) to 29 s (24 k-points, 9 steps) on 16 vCPUs, summing to 66 s.", "PBEsol+U single point with band energies, 3 runs (40 atoms, 90 k-points, spin-polarised): from 23 s (bands at 47 k-points) to 38 s (bands at 81 k-points) on 16 vCPUs, summing to 93 s.", "PBEsol+U DFPT permittivity and Born charges with their ground state (40 atoms, 24 k-points, further k-points of its own for the field's response, spin-polarised): 30 s on 16 vCPUs (AMD EPYC).", "phono3py and FourPhonon, phonon Boltzmann transport with three-phonon scattering and randomly sampled four-phonon processes, after a fit of force constants to given forces (40 atoms, 105 three-phonon q-points): 14 min on 16 vCPUs (AMD EPYC).", "Together these used 22 vCPU-hours."]}}